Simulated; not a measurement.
{"material": "amorphous SiO₂/largely crystalline HfO₂ with an oxide layer of 50% Ba and 50% Ga", "family": "dipole layers between amorphous silica and largely crystalline hafnia", "design": {"dopant": "Ga", "codopant": "Ba", "share": 50}, "added_cations_1e14_per_cm2": {"Ba": 3.63, "Ga": 3.63}, "method": "Learned potentials made this structure. NEP89 quenched the two films, and PET-MAD relaxed them, and then, with every mass set to 25 u, melted the middle of the stack at 5000 K, held it at 3200 K for 4.5 ps, cooled it to 1400 K in 9 ps and then to 100 K, and relaxed it. r²SCAN at 500 eV (PAW, Γ point, dipole correction) then relaxed it for up to 12 steps, towards 0.12 eV/Å. Atoms tagged 0 stayed where the potentials put them, and those tagged 2 moved as one body. The undoped stacks' and crystalline oxides' values were calculated beforehand in the DFT code, with the same PAW files. A threshold shift is the vacuum step of a blank, which is the same stack with a layer of HfO₂, less this stack's.", "check_against_measurements": "This method missed its check: for six elements, differences between mean shifts were 0.32 V off, where 0.25 was allowed and predicting no change gives 0.44. That supports a large change's direction, and not its size. The other quantities are unchecked. No measured shift was compared for Ba. No measured shift was compared for Ga.", "limits": "There is no silicon channel, gate metal or fixed charge, and the layer was put at the interface by hand. The potentials have no explicit long-range electrostatics. PET-MAD's energies favour large dipoles more than r²SCAN's do, so it probably exaggerates differences between layers. The slab's free faces can set its gap. The melt's height is fixed by an assumed volume for each oxide, which the added thickness mostly repeats.", "note": "This is one small glass. Its step scatters from glass to glass by 0.6 to 1.2 V, depending on the layer, so only the mean of many is a prediction. A state's shares are as the DFT code divides it among the atoms, and another division would give other shares.", "zero_of_the_shifts": "The blank only adds HfO₂ to HfO₂, which should shift nothing, yet its vacuum step lies 0.26 ± 0.05 V from that of the stack with no layer, for an unknown cause. So the zero of these shifts is unsure by about that much, and those from the blank were mostly more negative than the measured ones.", "threshold_shift_of_all_cells_V": {"mean": -0.695, "standard_error": 0.082, "cells": 128, "mean_from_the_stack_with_no_layer": -0.43}, "r2SCAN": {"vacuum_step_hafnia_less_silica_eV": -0.66, "slab_gap_eV": 3.978, "highest_filled_state_shares": {"O": 0.95, "Si": 0.0, "Hf": 0.04, "Ga": 0.0, "Ba": 0.0}, "lowest_empty_state_shares": {"O": 0.59, "Si": 0.06, "Hf": 0.03, "Ga": 0.24, "Ba": 0.07}, "threshold_shift_V": -0.108, "largest_force_left_eV_per_angstrom": 0.049, "dopants": {"Ba": {"effective_coordination_number": 5.3, "oxygen_bond_angstrom": 2.661, "share_of_its_oxygens_on_Si": 0.68, "share_of_its_oxygens_on_Hf": 0.32}, "Ga": {"effective_coordination_number": 3.85, "oxygen_bond_angstrom": 1.85, "share_of_its_oxygens_on_Si": 0.23, "share_of_its_oxygens_on_Hf": 0.62}}, "Si_O_Si_bridges": 43, "oxygens_on_one_Si": 10, "O_O_bonds": 0}, "structure_from_the_learned_potentials": {"cell_angstrom": [10.5, 10.5, 29.0], "elements": "O Si Si O O Si Si O O Si O O O O O O Si Si O O O O O Si O O O O O Si O O Si Si Si O O O O O Si O Si O O Si O Si O O O O O O Si Si Si O Si O Si O O O O O Si Si Si O O O O O Hf O O O O O Hf O Hf O Hf O O O O Hf O O O O O Hf O Hf Hf O Hf O O Hf Hf O O O O Hf O O Hf O O Hf Hf O Hf Hf O Hf Hf O O O Hf O O O O Hf O Hf O O Hf Hf O O O O O O Ga Ba Ga O O O O O O Ga Ba O Ba O O Ga Ba O", "tags": "100010010110110111110011000011111010011100101100100110011100101100100111222212212121221211222221122221211212112212211212111111212112211222111111111111111111111111", "positions_angstrom": [[10.317, 1.912, 12.656], [0.858, 0.258, 6.555], [0.683, 7.931, 6.207], [0.767, 7.976, 7.838], [8.616, 2.343, 10.658], [5.648, 7.048, 6.462], [1.409, 3.101, 6.62], [1.779, 5.506, 15.314], [6.904, 7.275, 5.41], [5.661, 10.219, 16.34], [2.205, 1.56, 10.349], [8.52, 2.298, 8.083], [4.929, 8.758, 16.179], [5.964, 10.433, 11.949], [2.857, 6.079, 7.927], [2.997, 0.06, 12.317], [1.354, 5.021, 13.882], [8.804, 1.536, 12.064], [8.266, 8.047, 11.083], [1.987, 9.299, 10.142], [10.346, 3.455, 6.362], [1.143, 9.414, 5.673], [9.498, 4.946, 16.382], [9.514, 9.09, 11.076], [4.306, 6.373, 5.806], [8.108, 4.556, 6.861], [7.948, 8.412, 7.494], [8.141, 2.042, 5.61], [9.008, 10.387, 11.877], [7.576, 2.511, 9.403], [10.373, 4.377, 13.457], [5.312, 4.59, 12.933], [5.361, 5.88, 11.904], [8.178, 8.204, 5.874], [5.784, 0.107, 10.386], [1.36, 10.481, 8.078], [1.685, 6.778, 5.68], [0.774, 3.587, 10.845], [6.495, 9.417, 9.508], [9.731, 5.955, 11.268], [8.206, 0.493, 6.163], [6.148, 6.028, 7.61], [0.664, 6.699, 11.497], [6.993, 0.261, 7.258], [2.076, 3.646, 13.206], [2.843, 0.103, 10.734], [1.627, 2.932, 8.207], [8.802, 3.104, 6.686], [9.932, 9.404, 9.572], [5.395, 8.51, 7.191], [6.852, 3.969, 9.112], [1.688, 6.463, 10.252], [4.325, 6.162, 10.61], [9.749, 0.4, 6.677], [2.838, 5.842, 6.333], [1.91, 3.02, 9.783], [8.278, 6.457, 10.691], [6.906, 5.923, 11.34], [6.639, 9.308, 7.927], [1.596, 1.596, 5.987], [0.63, 3.276, 12.433], [2.412, 4.269, 6.048], [4.239, 0.058, 9.921], [6.374, 1.51, 9.765], [9.667, 7.594, 5.684], [8.064, 9.692, 5.168], [3.037, 5.76, 9.595], [0.899, 9.18, 8.928], [7.376, 5.182, 8.178], [8.323, 6.11, 9.118], [1.506, 6.297, 12.84], [3.066, 4.158, 9.839], [4.476, 6.5, 22.02], [4.146, 8.25, 23.831], [2.997, 10.0, 23.405], [6.955, 4.75, 23.785], [8.456, 6.556, 18.135], [9.399, 8.253, 23.828], [6.997, 10.004, 21.825], [5.905, 3.041, 18.144], [0.334, 1.25, 22.299], [3.19, 6.72, 17.709], [5.59, 4.749, 22.307], [9.509, 8.163, 16.411], [3.0, 3.0, 23.403], [1.702, 4.756, 23.781], [10.194, 0.804, 16.366], [7.003, 6.494, 21.823], [8.351, 1.276, 19.981], [7.231, 10.031, 19.732], [4.473, 3.0, 22.012], [4.472, 10.003, 22.021], [9.725, 6.504, 22.015], [1.701, 1.25, 23.771], [9.398, 4.756, 23.832], [2.058, 9.994, 19.716], [3.122, 8.168, 19.867], [8.253, 6.5, 23.408], [5.588, 1.252, 22.31], [9.396, 1.246, 23.827], [8.252, 3.001, 23.413], [8.724, 9.966, 18.339], [1.748, 3.004, 21.819], [2.049, 3.108, 19.649], [4.672, 4.69, 18.029], [7.004, 3.001, 21.827], [3.07, 1.34, 19.915], [9.724, 3.004, 22.023], [0.721, 9.724, 18.185], [9.853, 1.216, 18.493], [9.718, 10.0, 22.01], [6.957, 8.25, 23.777], [9.803, 4.622, 18.379], [1.748, 9.997, 21.818], [1.752, 6.5, 21.819], [7.219, 2.993, 19.687], [7.091, 6.444, 19.718], [4.142, 1.255, 23.831], [4.549, 8.259, 18.31], [3.0, 6.499, 23.406], [3.181, 4.88, 19.63], [4.502, 1.382, 18.4], [1.99, 6.496, 19.699], [7.314, 6.474, 14.915], [0.626, 4.813, 20.131], [0.584, 1.132, 20.117], [0.339, 4.754, 22.304], [0.622, 6.506, 18.086], [1.705, 8.252, 23.775], [8.365, 4.72, 19.828], [0.57, 8.179, 20.194], [8.252, 10.0, 23.407], [6.954, 1.254, 23.786], [9.69, 8.205, 18.655], [1.601, 8.481, 15.707], [4.145, 4.746, 23.826], [0.338, 8.254, 22.3], [5.586, 8.252, 22.307], [5.848, 4.73, 20.129], [5.809, 1.227, 20.1], [4.962, 4.853, 16.012], [5.784, 8.343, 20.053], [8.278, 8.193, 20.074], [3.496, 10.039, 18.276], [0.274, 9.595, 16.321], [5.086, 1.893, 13.543], [8.582, 6.519, 16.223], [6.82, 0.049, 15.3], [7.711, 1.905, 13.133], [8.635, 2.864, 18.064], [6.051, 10.104, 17.988], [0.607, 3.012, 18.257], [4.653, 1.006, 16.327], [5.684, 5.654, 14.582], [3.168, 8.582, 13.758], [3.368, 3.026, 18.02], [8.772, 2.636, 15.357], [0.228, 8.26, 11.816], [5.175, 7.014, 13.107], [1.726, 6.85, 16.572], [7.243, 8.832, 13.604], [5.727, 6.504, 18.218]]}, "structure_after_r2SCAN": {"cell_angstrom": [10.5, 10.5, 29.0], "elements": "O Si Si O O Si Si O O Si O O O O O O Si Si O O O O O Si O O O O O Si O O Si Si Si O O O O O Si O Si O O Si O Si O O O O O O Si Si Si O Si O Si O O O O O Si Si Si O O O O O Hf O O O O O Hf O Hf O Hf O O O O Hf O O O O O Hf O Hf Hf O Hf O O Hf Hf O O O O Hf O O Hf O O Hf Hf O Hf Hf O Hf Hf O O O Hf O O O O Hf O Hf O O Hf Hf O O O O O O Ga Ba Ga O O O O O O Ga Ba O Ba O O Ga Ba O", "tags": "100010010110110111110011000011111010011100101100100110011100101100100111222212212121221211222221122221211212112212211212111111212112211222111111111111111111111111", "positions_angstrom": [[10.201, 1.803, 12.592], [0.858, 0.258, 6.555], [0.683, 7.931, 6.207], [0.767, 7.976, 7.838], [8.576, 2.262, 10.602], [5.648, 7.048, 6.462], [1.409, 3.101, 6.62], [1.388, 5.412, 15.25], [6.904, 7.275, 5.41], [4.963, 10.237, 16.04], [2.143, 1.558, 10.354], [8.52, 2.298, 8.083], [4.249, 8.766, 15.903], [5.846, 10.458, 11.859], [2.857, 6.079, 7.927], [2.98, 0.079, 12.263], [1.141, 4.916, 13.79], [8.685, 1.444, 12.001], [8.197, 8.027, 11.014], [1.976, 9.277, 10.143], [10.346, 3.455, 6.362], [1.143, 9.414, 5.673], [9.079, 5.064, 16.101], [9.452, 9.045, 11.037], [4.306, 6.373, 5.806], [8.108, 4.556, 6.861], [7.948, 8.412, 7.494], [8.141, 2.042, 5.61], [8.905, 10.308, 11.851], [7.539, 2.496, 9.373], [10.173, 4.3, 13.296], [5.052, 4.607, 12.727], [5.194, 5.924, 11.766], [8.178, 8.204, 5.874], [5.706, 0.132, 10.308], [1.36, 10.481, 8.078], [1.685, 6.778, 5.68], [0.64, 3.538, 10.773], [6.456, 9.423, 9.493], [9.611, 5.909, 11.261], [8.206, 0.493, 6.163], [6.148, 6.028, 7.61], [0.556, 6.631, 11.435], [6.993, 0.261, 7.258], [1.888, 3.541, 13.167], [2.817, 0.108, 10.686], [1.627, 2.932, 8.207], [8.802, 3.104, 6.686], [9.926, 9.412, 9.558], [5.395, 8.51, 7.191], [6.852, 3.969, 9.112], [1.57, 6.438, 10.181], [4.257, 6.23, 10.431], [9.749, 0.4, 6.677], [2.838, 5.842, 6.333], [1.845, 3.012, 9.785], [8.179, 6.438, 10.674], [6.775, 5.958, 11.286], [6.639, 9.308, 7.927], [1.596, 1.596, 5.987], [0.475, 3.176, 12.345], [2.412, 4.269, 6.048], [4.17, 0.092, 9.807], [6.306, 1.519, 9.67], [9.667, 7.594, 5.684], [8.064, 9.692, 5.168], [2.947, 5.757, 9.56], [0.899, 9.18, 8.928], [7.376, 5.182, 8.178], [8.31, 6.114, 9.1], [1.395, 6.174, 12.752], [2.977, 4.167, 9.894], [3.714, 6.546, 21.666], [3.384, 8.296, 23.477], [2.235, 10.046, 23.051], [6.192, 4.796, 23.431], [7.822, 6.579, 17.824], [8.637, 8.299, 23.474], [6.235, 10.05, 21.472], [5.19, 3.077, 17.793], [-0.429, 1.296, 21.945], [2.535, 6.768, 17.454], [4.828, 4.796, 21.953], [8.803, 8.286, 16.053], [2.238, 3.046, 23.049], [0.94, 4.802, 23.427], [9.554, 0.828, 16.039], [6.241, 6.54, 21.47], [7.63, 1.343, 19.624], [6.524, 10.091, 19.399], [3.711, 3.046, 21.658], [3.71, 10.049, 21.667], [8.962, 6.55, 21.661], [0.939, 1.296, 23.417], [8.636, 4.802, 23.478], [1.352, 10.053, 19.385], [2.413, 8.235, 19.576], [7.491, 6.547, 23.054], [4.826, 1.299, 21.956], [8.634, 1.292, 23.473], [7.489, 3.048, 23.059], [8.024, 10.027, 18.008], [0.986, 3.05, 21.465], [1.335, 3.156, 19.3], [3.974, 4.755, 17.748], [6.241, 3.047, 21.473], [2.347, 1.399, 19.566], [8.962, 3.05, 21.669], [0.046, 9.748, 17.844], [9.134, 1.276, 18.142], [8.956, 10.047, 21.656], [6.195, 8.296, 23.423], [9.114, 4.674, 18.113], [0.986, 10.044, 21.464], [0.99, 6.546, 21.465], [6.49, 3.044, 19.336], [6.402, 6.5, 19.38], [3.38, 1.301, 23.477], [3.855, 8.307, 18.028], [2.238, 6.546, 23.052], [2.45, 4.926, 19.324], [3.783, 1.441, 18.053], [1.294, 6.569, 19.391], [6.859, 6.404, 14.652], [-0.104, 4.864, 19.779], [-0.15, 1.168, 19.756], [-0.423, 4.801, 21.95], [-0.049, 6.62, 17.783], [0.942, 8.298, 23.421], [7.63, 4.772, 19.523], [-0.156, 8.239, 19.861], [7.489, 10.046, 23.053], [6.192, 1.301, 23.432], [8.995, 8.28, 18.329], [0.93, 8.449, 15.368], [3.382, 4.792, 23.472], [-0.425, 8.3, 21.946], [4.824, 8.298, 21.953], [5.103, 4.778, 19.749], [5.081, 1.275, 19.749], [4.341, 4.931, 15.732], [5.068, 8.402, 19.73], [7.562, 8.248, 19.724], [2.796, 10.08, 17.952], [-0.339, 9.629, 15.993], [4.757, 1.876, 13.407], [8.082, 6.567, 15.945], [6.092, 0.058, 14.972], [7.537, 1.834, 12.988], [7.936, 2.957, 17.721], [5.362, 10.154, 17.665], [-0.092, 3.053, 17.898], [3.952, 1.015, 16.001], [5.216, 5.67, 14.377], [2.797, 8.558, 13.65], [2.66, 3.094, 17.682], [8.453, 2.856, 15.053], [0.163, 8.201, 11.767], [4.87, 7.054, 12.924], [1.08, 6.872, 16.305], [7.0, 8.852, 13.499], [5.067, 6.575, 17.887]]}, "run_times": ["melt and quench of 2 cells with the learned potential PET-MAD, 64 runs (162 atoms): 2,363 to 5,085 s each on 4 vCPUs (AMD EPYC, Intel Xeon).", "r²SCAN relaxation, 128 runs (162 atoms): 105 to 721 s each on 16 vCPUs (AMD EPYC, Intel Xeon).", "HSE06 single point, 4 runs (162 atoms): 420 to 1,134 s each on 16 vCPUs (AMD EPYC, Intel Xeon)."]}